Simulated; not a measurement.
{"material": "amorphous Si₄O₅N₂", "defect": "interstitial Li", "method": "These results are calculated by density functional theory, in the hybrid HSE06 unless a key names another functional. The film is modelled by 6 periodic cells, with no surface, which were chosen from 32 for a low energy, a wide gap and few dangling bonds. First learned NEP potentials quenched them from the melt at about 4 K/ps and a chosen density, with springs against gas molecules, and the learned PET-MAD-S 1.6 annealed those. r²SCAN then aged each by keeping whichever of over 100 local disturbances lowered it, and r²SCAN+rVV10 relaxed it to zero stress. Plain r²SCAN then relaxed its atoms once more. Each site is a random hollow of a cell. The film only relaxes about the defect, and isn't melted or annealed with it, so an impurity that was there during growth may be bonded otherwise. The search can move the defect by a bond or more, and to another place at each charge. Our plane-wave PAW DFT code relaxed each charge at fixed volume and spin, first in r²SCAN (500 eV) from distorted starts and from the neighbouring charges' structures, and then in HSE06 (450 eV) from the best of those, at the k-point (¼, ¼, ¼), with Γ too for the band edges. Spin–orbit coupling and zero-point motion are left out. Charged cells have Kumagai and Oba's correction, and vertical levels that of Gake et al., both in our own code, with the film's dielectric constants from perturbation theory in r²SCAN, at Γ in one to three of its cells.", "known_error": "In our tests, mostly on vacancies, H and main-group guests in oxides and nitrides, a site's thermodynamic level in HSE06 moved by 0.05 eV in VASP at the same structures (root mean square), by 0.2 in a cell four times as large, and by 0.2 with 60% more starts, which moved a mean of six sites by 0.1. Most hardly moved, and a few by 1 eV or more. Those starts moved HSE06's vertical levels by 0.4 eV, and formation energies in both HSE06 and r²SCAN by 0.2, apart from two sites in Si₃N₄. Where we compared them, HSE06's gaps of such cells lay from about 1.5 eV under measured ones (SiO₂ and AlN) to about 1 over (Nb₂O₅), so whether a level near an edge is in a real film's gap isn't settled.", "check_against_measurements": "We found no measured level of an identified defect in an amorphous nitride. In HSE06, eleven vertical levels in amorphous oxides were 0.9 eV from measured absorption, photoemission and detrapping energies (root mean square), which misses our bar of 0.6, though an absorption also has the attraction that these leave out. The error in a change was 1.2 eV, against 2.1 for predicting none. HSE06's thermodynamic levels in two silicate glasses failed against redox potentials in melts: under 80% of pairs were in order, and changes were worse than predicting none. A melt compensates each charge and these cells don't, and the errors follow the defect's charge, by about 1 eV for each unit.", "warnings": ["Some of these results are doubtful; see the notes after them."], "definitions": "A level is the Fermi level at which two relaxed charges are equal in energy, whatever barrier lies between them. A vertical level keeps the atoms of its first charge, and has no attraction between electron and hole. Each method's edges are its own highest filled and lowest empty levels of the same cell with nothing added. They can be tail states, and they and the film's own traps can lie on the miscoordinated atoms that a fast quench leaves. U is the level at which a charge gains an electron less that at which it loses one. It is given only at sites where every carrier is on or beside the defect, and the spin on the Li changes in both steps with no bond between anions made or broken, so its mean needn't be the difference of the mean levels. A carrier counts as spread if under about half of it lies in a sphere of 15 atoms' volume. So small a cell can't hold a shallow, hydrogen-like state. A state with no unpaired electron is spin-restricted. Each method has its own state of each charge, which is the lowest that it found, except that one with a spread carrier has to be 0.7 eV lower to count, and one with a carrier trapped elsewhere 0.5 eV. Charges that weren't tried can be lower, as the film itself can trap further carriers. A bond is any contact within 0.45 Å of the covalent radii's sum that no third atom bridges at over 80°. Formation energies have the Fermi level at the method's own valence edge, and exchange atoms with bcc Li. They leave out what the glass itself gained, where undoing the defect shows a gain. If the Li held all the change, its formal valence would be the charge. An atom's spin or share is that in its Voronoi cell.", "charges_tried": ["+1", "0"], "site": "3 of 6", "place_angstrom": [4.48, 4.24, 5.76], "the_host_cells_atoms_by_number_of_bonds_in_r2scan": {"N": {"2": 1, "3": 19}, "O": {"2": 49, "3": 1}, "Si": {"4": 40}}, "structure_before_relaxing_made_from_the_r2scan_host": {"lattice_angstrom": [[11.6, 0.267, -0.137], [0.267, 11.379, 0.111], [-0.137, 0.111, 11.269]], "positions_angstrom": {"N1": [10.66, 8.31, 9.76], "N2": [6.32, 10.65, 8.86], "N3": [9.03, 11.58, 1.66], "N4": [0.38, 2.73, 5.43], "N5": [5.75, 4.04, 0.46], "N6": [9.39, 2.13, 3.01], "N7": [0.46, 5.58, 5.05], "N8": [8.71, 9.1, 3.46], "N9": [8.63, 5.84, 7.69], "N10": [0.14, 0.65, 1.58], "N11": [6.67, 2.21, 2.33], "N12": [10.75, 4.31, 6.97], "N13": [6.75, 9.85, 6.01], "N14": [4.08, 11.04, 10.7], "N15": [3.14, 1.03, 8.37], "N16": [11.04, 7.17, 7.24], "N17": [11.23, 8.55, 4.75], "N18": [7.51, 11.49, 4.0], "N19": [1.23, 5.93, 2.29], "N20": [3.11, 2.29, 5.88], "O21": [8.53, 3.52, 9.01], "O22": [10.58, 6.41, 0.52], "O23": [11.06, 1.41, 7.45], "O24": [10.73, 4.4, 2.2], "O25": [3.9, 9.74, 8.29], "O26": [10.17, 6.84, 2.97], "O27": [8.75, 8.47, 7.62], "O28": [2.94, 11.08, 1.73], "O29": [3.9, 3.63, 8.17], "O30": [2.16, 3.85, 3.79], "O31": [10.66, 10.77, 3.22], "O32": [3.96, 5.94, 7.03], "O33": [4.07, 2.56, 1.99], "O34": [8.33, 3.08, 0.31], "O35": [1.47, 10.13, 3.6], "O36": [3.3, 7.2, 0.8], "O37": [1.34, 1.04, 10.48], "O38": [1.55, 10.59, 7.69], "O39": [4.62, 1.1, 4.02], "O40": [4.81, 9.13, 1.45], "O41": [5.85, 6.69, 0.59], "O42": [3.05, 4.59, 0.67], "O43": [1.83, 1.27, 3.64], "O44": [1.87, 7.54, 6.35], "O45": [5.56, 0.97, 6.52], "O46": [10.76, 10.06, 7.71], "O47": [6.25, 8.66, 4.02], "O48": [3.63, 11.07, 6.06], "O49": [3.56, 2.44, 10.71], "O50": [9.65, 4.41, 4.5], "O51": [1.16, 6.38, 10.83], "O52": [8.02, 4.45, 2.36], "O53": [11.61, 11.2, 5.51], "O54": [8.81, 10.16, 10.03], "O55": [7.75, 1.23, 9.98], "O56": [11.31, 10.87, 10.62], "O57": [6.25, 4.62, 7.84], "O58": [5.22, 0.18, 1.65], "O59": [1.4, 2.96, 7.97], "O60": [4.95, 8.57, 10.26], "O61": [7.26, 5.57, 10.06], "O62": [10.77, 5.58, 9.39], "O63": [6.6, 7.23, 6.44], "O64": [3.04, 6.22, 4.48], "O65": [4.67, 5.67, 9.63], "O66": [4.3, 8.2, 5.75], "O67": [10.1, 9.19, 1.02], "O68": [8.22, 11.56, 7.68], "O69": [10.29, 2.01, 10.48], "O70": [8.93, 7.15, 5.3], "Si71": [2.94, 1.07, 10.08], "Si72": [4.12, 3.39, 0.61], "Si73": [5.16, 1.51, 2.57], "Si74": [10.22, 0.91, 2.2], "Si75": [3.32, 6.95, 5.93], "Si76": [3.11, 10.95, 7.59], "Si77": [11.1, 5.98, 1.97], "Si78": [7.33, 9.91, 4.32], "Si79": [1.48, 0.11, 2.59], "Si80": [4.7, 5.01, 8.13], "Si81": [7.89, 1.13, 2.8], "Si82": [7.65, 4.85, 8.64], "Si83": [8.73, 2.47, 10.25], "Si84": [4.25, 1.02, 5.56], "Si85": [11.66, 11.25, 7.12], "Si86": [5.82, 5.58, 10.8], "Si87": [10.34, 5.67, 7.84], "Si88": [4.74, 7.85, 0.46], "Si89": [5.88, 8.44, 5.6], "Si90": [10.32, 8.54, 8.07], "Si91": [9.41, 10.02, 2.23], "Si92": [8.19, 7.19, 6.76], "Si93": [10.2, 9.68, 10.7], "Si94": [9.71, 7.88, 4.1], "Si95": [9.41, 3.85, 3.0], "Si96": [1.88, 2.52, 4.67], "Si97": [2.24, 5.98, 0.85], "Si98": [0.07, 2.6, 7.14], "Si99": [2.92, 2.53, 7.57], "Si100": [11.06, 4.46, 5.28], "Si101": [11.49, 0.99, 10.96], "Si102": [11.18, 6.78, 10.39], "Si103": [7.14, 3.5, 1.34], "Si104": [1.76, 5.41, 3.88], "Si105": [6.72, 11.09, 7.17], "Si106": [0.36, 7.08, 5.94], "Si107": [4.88, 10.02, 9.55], "Si108": [7.88, 11.23, 9.26], "Si109": [11.73, 10.12, 4.33], "Si110": [4.36, 10.63, 1.11], "Li111": [4.48, 4.24, 5.76]}}, "gap_in_hse06_ev": 5.06, "gap_in_r2scan_ev": 4.09, "levels": [{"charges": "+1/0", "above_valence_edge_in_hse06_ev": 2.82, "below_conduction_edge_in_hse06_ev": 2.24, "above_valence_edge_in_r2scan_ev": 2.0, "notes_on_hse06": ["Here a carrier lies mainly on the film's atoms beyond the defect's first neighbours at charge 0, in a trap that the film has anyway or that the defect made."]}], "states_in_hse06": [{"charge": "+1", "unpaired_electrons": 0, "lowest_of_the_charges_tried_at_fermi_levels": "below 2.82 eV", "formation_energy_in_r2scan_ev": -2.48, "correction_included_in_hse06_ev": 0.36, "bonds_of_the_added_Li": "O at 1.85, O at 1.92, O at 2.08 Å", "other_minima": [{"uncorrected_energy_over_this_in_hse06_ev": 0.19, "unpaired_electrons": 0}], "unpaired_electrons_tried_in_either_method": [0], "starts": {"HSE06": 2, "r²SCAN": 10}, "largest_force_ev_per_angstrom": 0.031, "relaxed_positions_of_atoms_that_moved_over_0.15_angstrom": {"N11": [6.76, 2.22, 2.19], "N18": [7.16, 11.54, 3.65], "O33": [4.28, 2.52, 2.05], "O39": [4.66, 1.48, 4.13], "O42": [3.09, 4.51, 0.8], "Si73": [5.42, 1.32, 2.68], "Si78": [7.23, 9.97, 4.21], "Li111": [4.08, 3.41, 3.66]}}, {"charge": "0", "unpaired_electrons": 1, "carriers": "some trapped elsewhere in the film", "lowest_of_the_charges_tried_at_fermi_levels": "above 2.82 eV", "formation_energy_in_r2scan_ev": -0.49, "bonds_of_the_added_Li": "O at 1.83, O at 1.93, O at 2.13 Å", "atoms_with_most_spin": [{"atom": "Si91", "spin": 0.68, "from_the_added_atom_angstrom": 6.9, "bonds": "O at 1.66, N at 1.72, N at 1.76 Å"}], "other_minima": [{"uncorrected_energy_over_this_in_hse06_ev": 2.12, "unpaired_electrons": 1, "carriers": "on or beside the defect"}], "unpaired_electrons_tried_in_either_method": [1], "starts": {"HSE06": 2, "r²SCAN": 21}, "largest_force_ev_per_angstrom": 0.011, "relaxed_positions_of_atoms_that_moved_over_0.15_angstrom": {"N3": [9.15, 11.54, 1.74], "N8": [8.75, 9.32, 3.49], "N18": [7.13, 11.57, 3.66], "O31": [10.77, 11.21, 3.79], "O33": [4.29, 2.51, 2.11], "O38": [1.61, 10.6, 8.17], "O39": [4.56, 1.29, 4.11], "O42": [3.1, 4.51, 0.85], "O51": [1.16, 6.2, 10.84], "O53": [12.27, 10.97, 5.76], "Si72": [4.21, 3.32, 0.72], "Si73": [5.45, 1.25, 2.73], "Si74": [10.28, 0.81, 2.4], "Si85": [11.83, 11.17, 7.28], "Si91": [8.81, 9.85, 1.82], "Si94": [9.73, 8.05, 4.09], "Si109": [11.84, 10.19, 4.43], "Li111": [4.04, 3.32, 3.73]}}], "notes_on_the_results": {"warnings": ["HSE06 often shares a hole between two O in silica, as at five of our six sites of Al there, where spin resonance finds it on one."]}}